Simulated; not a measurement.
{"formula": "FeSbS", "space_group": "P2_1/c", "property": "point defect", "of": {"defect": "F on S's site"}, "method": {"name": "HSE06 supercell at one k-point, with the atoms held where r²SCAN left them after a search in PBEsol, and corrected for its size", "program": "VASP 6.6.1, with our DFT code for the band gap and the permittivities, and pydefect 0.10.1 for the correction", "known_error": "Twenty donors' levels were 0.13 eV from measured ones on average, but the eight deeper than 0.1 eV were 0.3 off and the worst 1.2."}, "notes": ["Charges from +1 to −3 were calculated, in a supercell of 72 atoms whose images lie 11.2 Å apart. There, at one mean-value k-point, away from Γ, VASP relaxed 22 defect structures with PBEsol, and then, with r²SCAN, the best at each charge that the defect held. A relaxation stops, often at its first step in the second functional, once it is predicted to gain under 4 meV more in the first or 8 meV in the second, and that gain is counted. One that runs out of steps may have up to 50 meV left. The size correction (after Kumagai and Oba) uses a static permittivity of 33 to 35 by axis.", "VASP then ran HSE06 on four of the defect's structures and on the perfect cell, with the atoms held. Those are the states that were stable in r²SCAN or might become so, and the hybrid hasn't tested any other charge. The valence-band top is the perfect cell's highest level, moved by r²SCAN's step from its k-point to the true top, and the gap of 1.3 eV is HSE06's by our DFT code. These values leave out spin–orbit coupling, which hardly changes the ground state's gap.", "Each charge's spin was chosen at a k-point that splits degenerate levels, and in PBEsol unless another came close there, so a higher one may be the true one. Only the nearest neighbours are listed, so longer bonds may be left out.", "HSE06 may make the gap of a non-magnetic compound of Fe far too wide, as it does pyrite's by over 1 eV, so levels may lie nearer one edge or both than is given."], "caution": "Some of these results are doubtful; see the notes after them.", "values": {"host_band_gap_eV": 1.31, "stable_charges": null, "transition_levels": [{"charges": "0/-1", "above_valence_band_eV": null, "below_conduction_band_eV": null}]}, "structure": {"cell": {"a": 6.018, "b": 5.908, "c": 5.996, "beta": 112.19}, "sites": [["Fe", "4e", 0.1986, 0.0169, 0.1972], ["Sb", "4e", 0.3527, 0.6319, 0.1305], ["S", "4e", 0.1415, 0.137, 0.8288]], "relaxed_in": "r²SCAN", "starting_structure": "a measured one from the Crystallography Open Database"}, "ground_state": {"method": "r²SCAN", "program": "our DFT code", "energy_above_hull_meV_per_atom": 114, "magnetic_order": "none"}, "notes_on_the_results": {"notes": ["As the Fermi level rises through the gap, the defect's charge seems to go from 0 to −1. (0/−1) isn't settled, and came out 0.26 eV above the valence-band top and 1.05 eV below the conduction-band bottom. No positive state was found to be stable in the gap.", "Counting from the valence-band top, the study from r²SCAN's energies, in the same gap, has (+1/0) at 0.43 eV; (0/−1) at 1.09 eV.", "At a charge of 0, with one unpaired electron, it has 2 Fe at 2.11 to 2.19 Å and 1 Sb at 2.63 Å, where S had 3 Fe at 2.19 to 2.26 Å and 1 Sb at 2.59 Å (of which 1 Fe is now 2.58 Å away). At a charge of −1, with two unpaired electrons, it has 3 Fe at 2.11 to 2.53 Å and 1 Sb at 2.68 Å, where S had 3 Fe at 2.19 to 2.26 Å and 1 Sb at 2.59 Å.", "At a charge of −1, HSE06 leaves a force of 1.2 eV/Å, net of any in the perfect cell, on an atom, so that state might gain up to some tenths of an eV by relaxing.", "At a charge of 0 and −1 the host's own atoms have taken moments in the hybrid, which the runs without spin lack. That can make it far too stable, so these levels and energies can't be trusted. This method has missed carriers that trap themselves on low-spin Co in its oxides, so it may miss one on Fe here, and a level near a band edge may in truth be deeper.", "The remaining notes are on the crystal's structure and ground state.", "Without spin–orbit coupling, a narrow gap in r²SCAN of a compound of Sb, Te, Hg or Tl can be too wide as well as too narrow."]}, "run_times": {"this_property": ["Our DFT code, r²SCAN single point (12 atoms, 48 k-points): 9 s on 4 vCPUs (AMD EPYC).", "Our DFT code, HSE06 single point with band energies (12 atoms, 80 k-points, bands at 4 k-points): 2.6 min on 16 vCPUs (AMD EPYC).", "Our DFT code, HSE06 single point (12 atoms, 80 k-points): 82 s on 16 vCPUs (AMD EPYC).", "Our DFT code, r²SCAN single point with band energies (12 atoms, 96 k-points, bands at 4 k-points): 12 s on 4 vCPUs (AMD EPYC).", "Our DFT code, r²SCAN DFPT Γ-point phonons, permittivity and Born charges with their ground state (12 atoms, 120 k-points, further k-points of its own for the field's response): 58 s on 16 vCPUs (AMD EPYC).", "pydefect, finite-size charge corrections, 26 runs: 2 to 4 s each on 4 vCPUs, summing to 67 s.", "Its runs, timed or not, include those on the perfect crystal, and the semilocal search for the defect's structures."]}}